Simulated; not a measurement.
{"formula": "Rb3Am(PO4)2", "space_group": "P-3m1", "property": "magnetic ground state among collinear orders", "method": {"name": "r²SCAN", "program": "dft", "known_error": "On compounds of Ce, Yb and the actinides in our tests, it told rightly whether a magnet has a net moment or is an antiferromagnet in 29 of 41, and gave moments to 30 of 43 that have no magnetic order."}, "notes": ["The moments are spins alone, and a site's is that within a sphere whose radius is about 0.4 of its atom's shortest bond.", "The values with spin–orbit coupling rest on a further run, with no atom moved and the spins started along c. All the others leave it out.", "Nearly all the compounds of Am from which the hull is built are copies of like elements' compounds, so a missing competing phase is likelier than usual.", "A partly filled 5f shell has several states in r²SCAN, and a calculation can end in one that is up to 0.1 eV per atom above the lowest, with another gap and another ranking of the magnetic orders. In our tests against measurement, r²SCAN bound trivalent americium too weakly, by about 0.8 eV for each Am atom, and tetravalent by 0.4. So it can make americium divalent where it really isn't.", "The moments on americium are the spins alone, without the orbital moment. In trivalent americium, the usual kind, the orbital moment cancels the spin, so americium may really have no moment.", "r²SCAN puts the filled 5f levels of americium too high and the empty ones too low, so the real gap may be much wider than r²SCAN's, as it was by 1.5 to 2 eV in our tests of three dioxides.", "With spin–orbit coupling a gap in r²SCAN is usually too narrow, so it needn't be nearer the real one than the gap without.", "The nearest spins form triangles, whose three spins can't all be opposed. So a non-collinear order, which this search leaves out, may be lower."], "caution": "Some of these results are doubtful; see the notes after them.", "structure": {"cell": {"a": 5.843, "c": 7.995}, "sites": [["Rb", "1a", 0, 0, 0], ["Rb", "2d", "1/3", "2/3", 0.2634], ["Am", "1b", 0, 0, 0.5], ["P", "2d", "1/3", "2/3", 0.7362], ["O", "2d", "1/3", "2/3", 0.9249], ["O", "6i", 0.1893, 0.8107, 0.6674]], "relaxed_in": "r²SCAN", "starting_structure": "a guess, made by putting other elements into another crystal's structure, with its cell estimated from like compounds, by learned potentials and a fit to DFT's volumes"}, "values": {"magnetic_order": "antiferromagnetic", "kind_of_order_is_decided_in_this_method": false, "net_moment_μB_per_formula_unit": 0.0, "site_moments_μB": {"Am": [5.44, -5.44]}, "with_spin_orbit": {"sizes_of_spin_moments_μB": {"Am": 5.25}}, "without_it_on_the_same_k_points": {"sizes_of_spin_moments_μB": {"Am": 5.44}}, "list_of_orders": [{"order": "the ground state's order (spins opposed in 2/3 of the Am–Am pairs at 5.84 Å and none at 8.00 Å)", "energy_meV_per_magnetic_atom": -0.4}, {"order": "spins opposed in 2/3 of the Am–Am pairs at 5.84 Å and all at 8.00 Å", "energy_meV_per_magnetic_atom": -0.4}, {"order": "parallel spins", "energy_meV_per_magnetic_atom": 0}, {"order": "spins opposed in none of the Am–Am pairs at 5.84 Å and all at 8.00 Å", "energy_meV_per_magnetic_atom": 0.0}]}, "ground_state": {"method": "r²SCAN", "program": "dft", "energy_above_hull_meV_per_atom": 0}, "notes_on_the_results": {"notes": ["By their coarse meshes of k-points, the list's energies can be several meV off.", "The lowest orders that were compared lie within 1 meV per magnetic atom of each other, so in this method the crystal would order only below about 10 K, if at all, unless other pairs of spins couple more strongly.", "The magnetic order is undecided, since the lowest states are too close to rank with confidence. One of them has a net moment of 6.0 μB per formula unit, and the values are for another. Spins are opposed in 2/3 of the Am–Am pairs at 5.84 Å and in none at 8.00 Å. The spins form alternating (100) layers, 5.1 Å apart.", "This is the lowest state found from four collinear starts. The list's distances and energies, per Am, are from rougher runs with fewer k-points, on the structure relaxed from parallel spins. With the full k-points, and relaxed only where that promised a gain, this state lies 0.5 meV per Am below parallel spins. Relaxing this order promised next to no gain, so its structure is the one to which the parallel start relaxed. The gap depends on the order: in r²SCAN and on the same k-points, another state, with a net moment of 6.0 μB per formula unit, has a gap that is 0.09 eV narrower."]}}